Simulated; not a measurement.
{"formula": "Sm2Te3", "space_group": "Pnma", "property": "effective masses", "method": {"name": "r²SCAN+rVV10 without spin–orbit coupling or phonons, as the bare bands' conductivity masses, averaged over each edge's carriers at 300 K", "program": "Our DFT code and BoltzTraP2 26.3.1", "known_error": "We have no test with 4f electrons in the core, and in our tests on two lead chalcogenides, of whose gaps spin–orbit coupling takes much, masses without it were about four times the measured ones or more."}, "notes": ["A carrier's mass is the harmonic mean over directions.", "The distance to the next band is the least at one k-point, among the states within 0.1 eV of the edge.", "Spin–orbit coupling on its heavy atoms can change the masses markedly.", "Real 4f levels, which are left out, can lie within the gap, and then take the place of a band edge.", "The remaining notes are on the crystal's structure and ground state.", "Sm is calculated as trivalent, with its 4f electrons held in the core, so their moment and levels are left out. Its PAW file is pslibrary's, regenerated with an added f projector that was set by agreement with VASP.", "Sm's empty 4f level may really lie below the conduction band, and narrow the gap.", "Without spin–orbit coupling, a narrow gap in r²SCAN+rVV10 of a compound of Sb, Te, Hg or Tl can be too wide as well as too narrow."], "caution": "Some of these results are doubtful; see the notes after them.", "values": {"electron_mass_mₑ": 0.38, "electron_masses_by_direction_mₑ": {"along b": 0.36, "along c": 0.37, "along a": 0.42}, "electron_density_of_states_mass_mₑ": 0.38, "effective_density_of_conduction_states_at_300_K_per_cm3": 5.8e+18, "conduction_bottom_at": "Γ", "distance_to_the_next_conduction_band_eV": 0.65, "hole_mass_mₑ": 0.59, "hole_masses_by_direction_mₑ": {"along c": 0.37, "along a": 0.56, "along b": 1.6}, "hole_density_of_states_mass_mₑ": 0.71, "effective_density_of_valence_states_at_300_K_per_cm3": 1.5e+19, "valence_top_at": "Γ", "distance_to_the_next_valence_band_eV": 0.24}, "structure": {"cell": {"a": 12.142, "b": 4.348, "c": 11.895}, "sites": [["Sm", "4c", 0.0172, 0.25, 0.1877], ["Sm", "4c", 0.1961, 0.25, 0.4979], ["Te", "4c", 0.1186, 0.25, 0.9431], ["Te", "4c", 0.2756, 0.25, 0.1969], ["Te", "4c", 0.4571, 0.25, 0.8763]], "relaxed_in": "r²SCAN+rVV10", "starting_structure": "a calculated one from the Materials Project"}, "ground_state": {"method": "r²SCAN+rVV10", "program": "our DFT code", "energy_above_hull_meV_per_atom": 0, "magnetic_order_without_4f_moments": "none"}, "notes_on_the_results": {"notes": ["Spin–orbit coupling, which is left out, may take much of so narrow a gap or invert it, which would make these masses false.", "The remaining notes are on the crystal's structure and ground state.", "Learned potentials relaxed some other structures of this formula and put them higher, and DFT didn't calculate them, so one may still be lower.", "A further run in VASP shows that spin–orbit coupling may open, close or invert a gap in the ground state."]}, "run_times": {"this_property": ["Our DFT code, r²SCAN+rVV10 single point with band energies, 6 runs (20 atoms, 40 k-points): from 16 s (bands at 24 k-points) to 1.8 min (bands at 320 k-points) on 16 vCPUs (AMD EPYC), summing to 5.4 min.", "BoltzTraP2, band interpolation and Boltzmann transport (20 atoms, 6 bands, 563 irreducible k-points): 9 s on 4 vCPUs (AMD EPYC).", "Together these used 87 vCPU-minutes."]}}